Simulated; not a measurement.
{"material": "PtIn2", "structure_type": "space group Fm-3m", "space_group": "Fm-3m (225)", "method": "Plane-wave PAW DFT, on a perfect, fully ordered crystal. r²SCAN, PBEsol and RPBE each relaxed it at 0 K within its space group, and searched its primitive cell for a lower electronic or magnetic state. Each keeps its own lattice. The main method is r²SCAN, whose lattice and moments any further method takes, with no such search. Spin–orbit coupling is left out unless it's named. Each film or square line is a flawless single crystal at 295 K, with the bulk's bands, and with walls that are assumed to scatter every electron diffusely. Grain boundaries, liners, surface states and confinement are left out, so the narrowest widths only show that model's limit. It's solved in the relaxation-time approximation, in which each state takes the transport time of the nearest patch of the Fermi surface in the bulk's full Boltzmann solution for scattering by phonons. A mean is over 192 evenly spread orientations, as for long grains in series.", "lab_check": "This model passed its lab check on elemental metals' films. With diffuse faces the main method differed from 16 measured rises in resistivity of thin single-crystal films, of 6 elemental metals and nearly all from one laboratory, by 39% on average (12 too low), where our limit for passing is 50%, and gave about half of the one magnet's. It differed from 12 less certain values by a factor of 1.5 on average. An earlier study of this model missed a stricter limit on more films. Lines are unchecked. No compound has a firm check.", "conventional_cell_by_method": {"r²SCAN": {"a_A": 6.4052}, "PBEsol": {"a_A": 6.3726}, "RPBE": {"a_A": 6.5376}}, "primitive_cell_in_r²SCAN": {"vectors_A": [[0.0, 3.2026, 3.2026], [3.2026, 0.0, 3.2026], [3.2026, 3.2026, 0.0]], "fractional_sites": [["Pt", 0.0, 0.0, 0.0], ["In", 0.25, 0.25, 0.25], ["In", 0.75, 0.75, 0.75]]}, "largest_difference_from_a_fuller_solution_on_the_Cartesian_axes_at_5_to_20_nm_percent": {"r²SCAN": 1.3, "PBEsol": 1.0, "RPBE": 0.8, "r²SCAN with spin–orbit coupling": 0.8}, "widths_nm": [2, 3, 4, 5, 7, 10, 15, 20, 30, 50], "mean_resistivity_uohm_cm": {"r²SCAN": {"bulk": 5.66, "film": [24.9, 19.2, 16.2, 14.3, 12.0, 10.2, 8.7, 7.93, 7.14, 6.51], "line": [50.9, 36.1, 28.6, 24.1, 18.8, 14.8, 11.7, 10.1, 8.58, 7.34]}, "PBEsol": {"bulk": 5.57, "film": [24.6, 19.0, 16.0, 14.1, 11.8, 10.0, 8.57, 7.81, 7.03, 6.41], "line": [50.4, 35.7, 28.3, 23.8, 18.6, 14.7, 11.6, 10.0, 8.45, 7.23]}, "RPBE": {"bulk": 6.98, "film": [27.5, 21.4, 18.2, 16.1, 13.7, 11.7, 10.1, 9.32, 8.49, 7.85], "line": [54.5, 38.9, 31.0, 26.2, 20.7, 16.5, 13.3, 11.6, 9.98, 8.71]}, "r²SCAN with spin–orbit coupling": {"bulk": 6.28, "film": [26.3, 20.4, 17.2, 15.2, 12.8, 10.9, 9.39, 8.59, 7.78, 7.14], "line": [53.1, 37.7, 30.0, 25.3, 19.8, 15.7, 12.5, 10.9, 9.25, 7.98]}}, "least_and_most_of_the_orientations_tried_in_r²SCAN_uohm_cm": {"film": {"5 nm": [11.2, 16.4], "10 nm": [8.75, 11.1], "20 nm": [7.26, 8.37]}, "line": {"5 nm": [17.9, 26.4], "10 nm": [12.3, 15.8], "20 nm": [9.11, 10.5]}}, "by_top_face_in_r²SCAN_uohm_cm": {"(001), with the current along [110]": {"film": {"5 nm": 15.3, "10 nm": 10.9, "20 nm": 8.36}, "line": {"5 nm": 26.0, "10 nm": 15.6, "20 nm": 10.4}}, "(001), with the current at right angles to [110]": {"film": {"5 nm": 15.3, "10 nm": 10.9, "20 nm": 8.36}, "line": {"5 nm": 26.0, "10 nm": 15.6, "20 nm": 10.4}}, "(110), with the current along [1-10]": {"film": {"5 nm": 11.2, "10 nm": 8.75, "20 nm": 7.26}, "line": {"5 nm": 26.0, "10 nm": 15.6, "20 nm": 10.4}}, "(110), with the current at right angles to [1-10]": {"film": {"5 nm": 12.4, "10 nm": 9.49, "20 nm": 7.75}, "line": {"5 nm": 23.8, "10 nm": 15.0, "20 nm": 10.4}}, "(111), with the current along [10-1]": {"film": {"5 nm": 15.8, "10 nm": 10.7, "20 nm": 8.06}, "line": {"5 nm": 26.4, "10 nm": 15.8, "20 nm": 10.5}}, "(111), with the current at right angles to [10-1]": {"film": {"5 nm": 15.8, "10 nm": 10.7, "20 nm": 8.06}, "line": {"5 nm": 23.6, "10 nm": 14.5, "20 nm": 9.97}}}, "mean_resistivity_of_a_10_nm_line": {"range_across_methods_as_percent_of_their_mean": 12.0, "over_copper's_in_the_same_functional": {"r²SCAN": 1.83, "PBEsol": 1.83, "RPBE": 1.91, "r²SCAN with spin–orbit coupling": 1.94}}, "mean_resistivity_of_a_5_nm_line": {"range_across_methods_as_percent_of_their_mean": 9.9, "over_copper's_in_the_same_functional": {"r²SCAN": 1.66, "PBEsol": 1.66, "RPBE": 1.7, "r²SCAN with spin–orbit coupling": 1.74}}, "run_times": ["r²SCAN relaxation of the crystal, with a search for lower electronic states, in the DFT code (3 atoms): 24 s on 32 vCPUs (AMD EPYC).", "PBEsol relaxation of the crystal, with a search for lower electronic states, in the DFT code (3 atoms): 31 s on 32 vCPUs (Intel Xeon).", "RPBE relaxation of the crystal, with a search for lower electronic states, in the DFT code (3 atoms): 63 s on 32 vCPUs (Intel Xeon).", "r²SCAN phonons and phonon-limited resistivity, in the DFT code (3 atoms): 453 s on 32 vCPUs (AMD EPYC 9755).", "PBEsol phonons and phonon-limited resistivity, in the DFT code (3 atoms): 674 s on 32 vCPUs (Intel Xeon).", "RPBE phonons and phonon-limited resistivity, in the DFT code (3 atoms): 284 s on 32 vCPUs (Intel Xeon).", "r²SCAN with spin–orbit coupling phonons and phonon-limited resistivity, in the DFT code (3 atoms): 2,065 s on 32 vCPUs (AMD EPYC 9755)."]}